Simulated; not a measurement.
{"formula": "LiTaMo2O6", "space_group": "R3", "property": "refractive index and optical absorption", "method": {"name": "r²SCAN+U by independent particles, moved to HSE06's gap, without excitons, local fields, phonons or spin–orbit coupling", "program": "our DFT code", "known_error": "We have no test on magnets, and in our tests on 54 other crystals with direct gaps over 1.2 eV, it missed the refractive index measured below the gap by 3% on average."}, "notes": ["In a magnet one shift for all transitions is crude, and those within an ion's own shell, which colour many such crystals, are missing.", "Spin–orbit coupling, which is left out, may change the gap and this spectrum.", "The onsets share the error of HSE06's gap. In our one test on a magnet of a 4d or 5d metal HSE06's gap was about 2 eV wider than the measured one, and in 44 magnetic insulators of 3d metals it missed by 0.7 eV on average.", "The remaining notes are on the crystal's structure and ground state.", "In r²SCAN+U, our DFT code puts Mo₂O₃, of which our lists have no measured sample, 0.2 eV per Mo below a mixture of Mo and MoO₂, with the metal at its fitted energy. VASP, whose U acts on other orbitals, puts it 0.1 eV above. So the energy of a reaction in which trivalent Mo changes its valence is unsure by a few tenths of an eV per Mo, which can bear on the energy above the hull.", "The gap in r²SCAN+U may be too narrow, but a U on Mo or W can also open a gap in a crystal that is really a metal.", "r²SCAN+U can choose the wrong magnetic order, or give one to a crystal that really has none."], "caution": "Some of these results are doubtful; see the notes after them.", "structure": {"cell": {"a": 5.285, "c": 14.717}, "sites": [["Li", "3a", 0, 0, 0], ["Ta", "3a", 0, 0, 0.4573], ["Mo", "3a", 0, 0, 0.2606], ["Mo", "3a", 0, 0, 0.7614], ["O", "9b", 0.0056, 0.3301, 0.5142], ["O", "9b", 0.0062, 0.7132, 0.3605]], "relaxed_in": "r²SCAN+U (U = 2.7 eV on Mo)", "starting_structure": "a calculated one from the Alexandria database"}, "values": {"refractive_index_at_long_wavelengths": 2.26, "electronic_permittivity": 5.09, "refractive_index_at_589_nm": 2.39, "refractive_index_at_589_nm_by_polarisation": {"across c": 2.4, "along c": 2.36}, "birefringence_at_long_wavelengths": 0.036, "birefringence_at_589_nm": 0.042, "abbe_number": 9.3, "onset_of_direct_absorption_at_1_per_μm_eV": 2.77, "onset_above_band_gap_eV": 0.16, "onset_of_direct_absorption_at_10_per_μm_eV": 3.11, "direct_absorption_at_589_nm_per_μm": 0, "efficiency_of_an_ideal_solar_cell_0.5_μm_thick_by_direct_absorption_percent": 6.8}, "ground_state": {"method": "r²SCAN+U", "program": "our DFT code", "energy_above_hull_meV_per_atom": 55, "magnetic_order": "antiferromagnetic"}, "notes_on_the_results": {"notes": ["Every transition is moved down by 0.20 eV, which makes the least direct gap 2.77 eV, as in HSE06. The band gap in HSE06 is 2.61 eV, and without phonons nothing is absorbed between the two.", "The transition across r²SCAN+U's least direct gap is weak: its Kane energy 2|p|²/m is 0.02 eV, as a mean over polarisations (0.03 across c and 0.00 along c). The first transition at that point whose mean Kane energy is 1 eV or more lies 2.94 eV higher.", "The polarisations' onsets lie close together: their spread, from where one reaches 1 per μm to where all do, is 0.01 eV.", "Up to 10 eV, the mean ε₂, smoothed by 0.1 eV, has peaks of 3.6 at 3.5 eV and 5.7 at 8.4 eV.", "Sunlight (AM1.5G) offers 4.9 mA/cm² above the band gap of 2.61 eV, of which a film 500 nm thick on a mirror, with no reflection at its front, absorbs 3.2 by direct transitions. With only the radiative loss of a perfect absorber with that gap, a film's efficiency would be 6.8%.", "HSE06 can hold up moments and open a false gap in a compound of a 4d or 5d metal that is really a metal, as many ruthenates and molybdates are."]}, "run_times": {"this_property": ["Our DFT code, HSE06 single point with band energies (20 atoms, 32 k-points, bands at 2 k-points, spin-polarised): 1.8 min on 16 vCPUs (Intel Xeon).", "Our DFT code, PBEsol+U single point (20 atoms, 16 k-points, spin-polarised): 14 s on 4 vCPUs (Intel Xeon).", "Our DFT code, HSE06 single point (20 atoms, 32 k-points, spin-polarised): 34 s on 16 vCPUs (Intel Xeon).", "Our DFT code, r²SCAN+U single point with independent-particle optics (20 atoms, 196 k-points, 165 bands, k·p interpolation between the k-points, spin-polarised): 71 s on 16 vCPUs (Intel Xeon).", "Our DFT code, r²SCAN+U single point with independent-particle optics (20 atoms, 196 k-points, 1 k-point for the optics, 61 empty bands, spin-polarised): 62 s on 16 vCPUs (Intel Xeon).", "Together these used 75 vCPU-minutes."]}}